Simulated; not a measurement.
{"property": "XPS core-level shifts at a defect", "host": "tetragonal SrTiO₃", "formula": "SrTiO3", "space_group": "I4/mcm", "defect": "F on a site of O next to Mg on a site of Ti", "symbol": "F_O–Mg_Ti(-1)", "charge": -1, "series": ["Core-level shifts of Mg in tetragonal SrTiO₃", "Core-level shifts of F in tetragonal SrTiO₃", "Core-level shifts of the host's atoms around a guest on a site of O next to Mg on a site of Ti in tetragonal SrTiO₃"], "method": "Every value is calculated by DFT, and not measured, in the plane-wave PAW program VASP 6.6.1. The cell has 130 sites, on a lattice from r²SCAN in our DFT code, with one mean-value k-point, a cutoff of 410 eV and the PAW files F, Mg_GW, O, Sr_sv and Ti_sv. The start is the lowest state of this charge in an earlier search of many sites, shapes and spins, in r²SCAN and HSE06. Its relaxation is in the meta-GGA r²SCAN, as a closed shell. That state's bonds, charges and core levels are used to choose at most three atoms, within 5.5 Å of the defect. On that structure, r²SCAN, the screened hybrid HSE06 and the GGA PBEsol give each one's binding energy as the difference of two total energies (ΔSCF), without and with a whole core hole. Its electron leaves the cell, the valence electrons relax, and the atoms and the other core electrons are held. The hole has no spin, and there is no spin–orbit coupling. Such an energy holds a constant of the PAW file, so only its shift is given, from a reference in the same supercell. Our own code aligns each cell with the perfect one by its far atoms' core levels, and takes out the potential of a charged defect's images, as Kumagai and Oba's point charges (Phys. Rev. B 89, 195205) in the crystal's calculated static permittivity. Bader charges are from critic2, with the smooth valence density summed in the whole density's basins, so they can differ from all-electron ones. The warm-ups start from neutral atoms' density, which in a charged cell draws a harmless warning from VASP's mixer (BRMIX).", "definitions": "A positive shift is to a higher binding energy. It's that between two peaks of one sample, with one Fermi level, in the limit of few defects. A defect that moves the Fermi level also moves all the peaks together, which isn't counted. A charged defect's own potential is counted, with no screening by free carriers or by a nearby defect of the other sign. The initial-state part is from the Kohn–Sham core level in the ground state, and the screening part is the rest, which is negative where the electrons screen the hole better than at the reference. The final state is the one that an SCF with a closed shell reached, and there are no satellites, widths or intensities. Few atoms lie beside a dilute defect, so a shift doesn't show that its peak could be seen. A small v is a vacancy.", "lab_check": "This method missed its lab check, whose mark was a mean miss of 25%. On 36 shifts of a host's atom with one or two known bonds changed, r²SCAN's mean miss was 0.63 eV, or 56% of the measured shifts' mean size (59% in HSE06 and 52% in PBEsol). Of the 34 that were measured at 0.3 eV or more, it gave 33 the right sign and 1 almost no shift, but it gave the smaller shift of Si–H in silicon the wrong sign. All are lines of O, C, Si, Ge or As, so no metal's line was checked, and none was measured at a lone defect in a bulk crystal. They are of the same bond at a surface, at an interface or in a film, where its strain, screening and charge differ. Our shift was too large in 13 of the 14 where our defect was charged (mostly O–H), and too small in 15 of the 22 where it was neutral. On 6 shifts between two forms of a guest, mostly in heavily doped or implanted samples, r²SCAN's mean miss was 2.55 eV (89%), with every sign right. Most of that miss is from two shifts in SiO₂ between forms of opposite charge, which it made about 2.5 times too large.", "known_error": "In our tests in r²SCAN, a cell about twice as large moved 35 shifts at 16 charged defects by a mean 0.02 eV (1.5% of their mean size) and at most 0.08, and 12 shifts at 6 neutral ones by a mean 0.04 eV (6%) and at most 0.15, at a deep defect in silicon. A cutoff of 600 eV with harder PAW files for the light elements moved 20 shifts by a mean 0.01 eV (0.7%). Like atoms' core levels in the perfect cells differ by up to 0.04 eV, and mostly by under 0.01, so a shift of under 0.1 eV means little. Searching 61 defects again, with three times the random moves, found a lower state at 7 of their 183 stable charges (4%).", "notes": ["In our test on one pair of gas molecules, the frozen core of this PAW file for Mg made the Mg 2p shift 13% larger than all-electron ΔSCF's in PySCF."], "lines": [{"line": "Mg 2p", "atom": "Mg1", "which": "the defect's own Mg", "neighbours_in_r²SCAN": "5 O at 1.99 to 2.02 Å and 1 F at 2.00 Å", "Bader_charge_in_r²SCAN_e": 1.67, "against": "the line of Mg_Ti(-2) in the same crystal", "shift_eV": {"r²SCAN": 0.24, "HSE06": 0.26, "PBEsol": 0.23}, "agreement_between_methods": "The three methods agree on the sign. They span 0.03 eV, or 12% of their mean size.", "parts_in_r²SCAN_eV": {"initial_state": 0.19, "screening": 0.05}, "alignment_and_images_included_in_r²SCAN_eV": 0.02, "reference_sites_in_r²SCAN": [{"neighbours": "6 O at 2.02 to 2.03 Å", "Bader_charge_e": 1.67}]}, {"line": "F 1s", "atom": "F2", "which": "the defect's own F", "neighbours_in_r²SCAN": "1 Mg at 2.00 Å, 1 Ti at 2.12 Å and 4 Sr at 2.60 to 2.95 Å", "Bader_charge_in_r²SCAN_e": -0.86, "against": "the line of F_O(+1) in the same crystal", "shift_eV": {"r²SCAN": -0.06, "HSE06": -0.13, "PBEsol": -0.02}, "agreement_between_methods": "The three methods don't settle the sign, as at least one is within 0.1 eV of zero. They span 0.11 eV.", "parts_in_r²SCAN_eV": {"initial_state": -0.26, "screening": 0.2}, "alignment_and_images_included_in_r²SCAN_eV": -0.07, "reference_sites_in_r²SCAN": [{"neighbours": "2 Ti at 2.11 Å, 4 Sr at 2.67 to 2.92 Å and 6 O at 2.70 to 2.73 Å", "Bader_charge_e": -0.84}]}, {"line": "Sr 3d", "atom": "Sr9", "which": "the Sr whose bonds the defect changes most, or one of several such, which is on or near a site of its own, 2.6 Å from the nearest part of the defect", "neighbours_in_r²SCAN": "1 F at 2.60 Å and 11 O at 2.66 to 2.87 Å", "Bader_charge_in_r²SCAN_e": 1.63, "against": "the line of Sr in the perfect crystal", "shift_eV": {"r²SCAN": 0.18, "HSE06": 0.19, "PBEsol": 0.18}, "agreement_between_methods": "The three methods agree on the sign. They span 0.01 eV, or 5% of their mean size.", "parts_in_r²SCAN_eV": {"initial_state": 0.15, "screening": 0.03}, "alignment_and_images_included_in_r²SCAN_eV": -0.05, "reference_sites_in_r²SCAN": [{"neighbours": "12 O at 2.67 to 2.85 Å", "Bader_charge_e": 1.63}]}], "structure_in_r²SCAN": {"shape": "One Mg lies on a 6-fold site of Ti, with 5 O at 1.99 to 2.02 Å and 1 F at 2.00 Å. One F lies on a 6-fold site of O, with 1 Mg at 2.00 Å, 1 Ti at 2.12 Å, 2 Sr at 2.60 to 2.70 Å and 4 O at 2.71 to 2.74 Å. Those two atoms are 2.00 Å apart. The site of O that holds F is of kind 2 of 2, which has 2 Ti at 1.96 Å and 4 Sr at 2.76 Å in the perfect crystal.", "largest_force_eV_per_Å": 0.03, "triplet_above_the_closed_shell_at_this_structure_and_k_point_eV": 2.7, "nearest_and_most_shifted_atoms": {"columns": "atom, x, y and z (Å from the defect's middle), Bader charge (e), and initial-state shift (eV; F 1s, Mg 2p, O 1s, Sr 3d and Ti 2p) from its own site in the perfect crystal, or for one of the defect's own atoms from its reference", "rows": ["Mg1 -0.094 0.033 -0.996 +1.67 +0.19", "F2 0.094 -0.033 0.996 -0.86 -0.26", "O3 -0.242 0.082 -2.979 -1.33 -0.29", "O4 1.312 1.473 -1.000 -1.34 -0.33", "O5 -1.527 1.429 -0.775 -1.33 -0.33", "O6 -1.477 -1.421 -0.828 -1.33 -0.30", "O7 1.354 -1.375 -1.062 -1.33 -0.30", "Ti8 -0.099 0.050 3.109 +2.27 -0.15", "Sr9 2.695 0.045 1.026 +1.63 +0.15", "Sr10 -0.092 -2.730 1.027 +1.63 +0.11", "O11 1.300 1.354 2.989 -1.32 +0.00", "O12 1.251 -1.376 3.054 -1.31 +0.05", "O13 -1.475 -1.323 2.826 -1.32 +0.03", "O14 -1.430 1.405 2.765 -1.31 +0.03", "Sr15 -0.077 2.800 1.026 +1.63 +0.05", "Sr16 -2.858 0.036 1.023 +1.62 -0.01", "Ti17 -2.820 -2.674 -0.902 +2.28 -0.27", "Ti18 2.640 2.746 -0.907 +2.28 -0.28", "O19 -0.245 0.068 4.919 -1.27 +0.39"]}, "references": {"F_O(+1)": "One F lies on a 6-fold site of O, with 2 Ti at 2.11 Å, 2 Sr at 2.67 to 2.69 Å and 6 O at 2.70 to 2.73 Å. The site of O that holds F is of kind 1 of 2, which has 2 Ti at 1.96 Å and 4 Sr at 2.67 to 2.85 Å in the perfect crystal.", "Mg_Ti(-2)": "One Mg lies on a 6-fold site of Ti, with 6 O at 2.02 to 2.03 Å."}, "primitive_cell_Å": ["-5.5178 0.0000 0.0000", "0.0000 -5.5178 0.0000", "2.7589 2.7589 3.9129"], "supercell_matrix": [[-2, 1, 0], [-1, -1, 1], [2, 1, 3]], "nearest_image_Å": 12.3}, "run_times": ["r²SCAN relaxation in VASP, with core levels and a triplet's single point, 3 runs (130 atoms): 937 to 1,522 s each on 16 vCPUs (AMD EPYC, Intel Xeon).", "r²SCAN relaxation of the perfect cell in VASP, with core levels and Bader charges (130 atoms): 259 s on 16 vCPUs (AMD EPYC).", "r²SCAN single point in VASP, and its Bader charges in critic2, 4 runs (130 atoms): 160 to 336 s each on 16 vCPUs (AMD EPYC, Intel Xeon).", "r²SCAN single points without a core hole and with each, in VASP, from a semilocal warm-up, 5 runs (130 atoms): 279 to 633 s each on 16 vCPUs (AMD EPYC).", "HSE06 single point without a core hole, in VASP, from a semilocal warm-up, 4 runs (130 atoms): 862 to 1,462 s each on 16 vCPUs (AMD EPYC, Intel Xeon).", "HSE06 single point with a core hole, in VASP, from a semilocal warm-up, 8 runs (130 atoms): 908 to 1,427 s each on 16 vCPUs (AMD EPYC, Intel Xeon).", "PBEsol single points without a core hole and with each, in VASP, from a semilocal warm-up, 5 runs (130 atoms): 151 to 331 s each on 16 vCPUs (AMD EPYC, Intel Xeon).", "PBEsol single point without a core hole, in VASP, from a semilocal warm-up (130 atoms): 203 s on 16 vCPUs (AMD EPYC)."]}